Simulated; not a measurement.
{"formula": "Sr5Ag2In", "space_group": "I4/mcm", "property": "electric field gradients and quadrupole couplings", "method": {"name": "r²SCAN", "program": "dft", "known_error": "These runs use the DFT code's usual PAW data, as the ground state did."}, "notes": ["The gradients are for atoms at rest. Vzz is the tensor's principal value of largest size. A coupling is the size of eQVzz/h, for the isotope's tabulated quadrupole moment Q (Stone, IAEA, INDC(NDS)-0833, 2021). A site's number counts its element's sites in the structure's order.", "Spin–orbit coupling is left out, which can move the gradients at and beside In. In our tests it moved some heavy elements' by next to nothing, and Bi's in Bi₂Se₃ by over half.", "The gradients are those of the magnetic state, whose order, uneven filling of the orbitals or slight distortion can give a site a gradient or an asymmetry that the structure's symmetry forbids. Where it makes a site's atoms differ, the largest is given. An NQR line leaves out the hyperfine field of that order, which would split it."], "caution": "Some of these results are doubtful; see the notes after them.", "values": {"sites": {"Sr1": {"Vzz_1e21_V_per_m2": 0.6, "asymmetry": 0.0, "isotope": "87Sr", "quadrupole_coupling_size_MHz": 4.39, "highest_NQR_line_MHz": 0.732}, "Sr2": {"Vzz_1e21_V_per_m2": 1.95, "asymmetry": 0.94, "isotope": "87Sr", "quadrupole_coupling_size_MHz": 14.4, "highest_NQR_line_MHz": 2.21}, "Ag": {"Vzz_1e21_V_per_m2": -5.47, "asymmetry": 0.64}, "In": {"Vzz_1e21_V_per_m2": 0.91, "asymmetry": 0.0, "Vzz_axis": "along c (towards a neighbouring Sr)", "isotope": "115In", "quadrupole_coupling_size_MHz": 17.0, "highest_NQR_line_MHz": 2.83}}}, "structure": {"cell": {"a": 8.601, "c": 15.881}, "sites": [["Sr", "4c", 0, 0, 0], ["Sr", "16l", 0.1718, 0.6718, 0.1426], ["Ag", "8h", 0.3826, 0.8826, 0], ["In", "4a", 0, 0, 0.25]], "relaxed_in": "r²SCAN", "starting_structure": "a calculated one from the Alexandria database"}, "ground_state": {"method": "r²SCAN", "program": "dft", "energy_above_hull_meV_per_atom": 0, "magnetic_order": "ferromagnetic", "kind_of_order_is_decided_in_this_method": false}, "notes_on_the_results": {"notes": ["At In, a coarser mesh of k-points changes the gradient by 7%.", "By Löwdin's projections in the DFT code, In's p orbital along the axis of Vzz holds 0.89 electrons, and the two across it 0.91 each on average. These counts move charge from anions to cations, so they compare only between sites with like neighbours, and to about 0.03 electron. In our tests an imbalance of under 0.2 electron followed the gradient poorly.", "At Sr1, Sr2 and Ag, a coarser mesh of k-points may change the gradient by up to a quarter, or by 0.04 × 10²¹ V/m² where it is small.", "Where the asymmetry is near 1, Vzz's sign and axis say little.", "The remaining notes are on the crystal's structure and ground state.", "The magnetic order is undecided, since a rougher run with opposed spins, which are slight within the atomic spheres, ended near or below parallel spins and wasn't followed up. DFT often gives a metal weak moments that the real one lacks, so this one's may not be real."]}, "run_times": {"this_property": ["r²SCAN single point with electric field gradients (16 atoms, 392 k-points, spin-polarised): 3.7 min on 16 vCPUs (Intel Xeon).", "r²SCAN single point with electric field gradients on a coarser k-mesh as a check (16 atoms, 144 k-points, spin-polarised): 2.9 min on 4 vCPUs (Intel Xeon).", "r²SCAN single point, 2 runs (16 atoms, 144 k-points, spin-polarised): 37 to 72 s each on 16 vCPUs.", "Together these used 99 vCPU-minutes."]}}